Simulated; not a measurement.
{"formula": "KNaPo", "space_group": "Pnma", "property": "spin–orbit splittings at the band edges", "method": {"name": "r²SCAN with spin–orbit coupling", "program": "dft", "known_error": "In our tests on 11 semiconductors with no atom heavier than tellurium, r²SCAN's split-off energies were typically 5% under the measured ones (in Carrier and Wei, arXiv:cond-mat/0403409), while its gaps are usually too narrow, and its spin splittings have had only one test against measurement (Sakano et al., arXiv:1205.3005)."}, "notes": ["The bands, and so the gap, were made self-consistent with spin–orbit coupling, with no atom moved.", "The crystal has an inversion, which with time reversal keeps every level twofold, so no band's spins are split.", "The remaining notes are on the crystal's structure and ground state.", "Nearly all the compounds of Po from which the hull is built are copies of like elements' compounds, so a missing competing phase is likelier than usual.", "Without spin–orbit coupling, the gap in r²SCAN+rVV10 of a compound of Pb, Bi or Po can be far wider than the real one, as it is in PbTe and Bi₂Te₃.", "With spin–orbit coupling a gap in r²SCAN+rVV10 is usually too narrow, so it needn't be nearer the real one than the gap without."], "caution": "Some of these results are doubtful; see the notes after them.", "structure": {"cell": {"a": 8.675, "b": 5.227, "c": 9.408}, "sites": [["K", "4c", 0.0115, 0.25, 0.1895], ["Na", "4c", 0.1475, 0.25, 0.5742], ["Po", "4c", 0.2759, 0.25, 0.8949]], "relaxed_in": "r²SCAN+rVV10", "starting_structure": "a guess, made by putting other elements into another crystal's structure, with its cell estimated from like compounds, by learned potentials and a fit to DFT's volumes"}, "values": {"r²SCAN_gap_without_the_coupling_eV": 1.85, "r²SCAN_gap_with_the_coupling_eV": 1.24, "valence_top_at": "Γ", "conduction_bottom_at": "Γ", "valence_spin_splitting_meV": 0, "valence_spin_splitting_coefficient_α_eV_Å": 0, "conduction_spin_splitting_meV": 0, "conduction_spin_splitting_coefficient_α_eV_Å": 0}, "ground_state": {"method": "r²SCAN+rVV10", "program": "dft", "energy_above_hull_meV_per_atom": 0, "magnetic_order": "none"}, "notes_on_the_results": {"notes": ["Without the coupling, the valence edge at Γ has three levels within 121 meV. With it, the second pair of levels there lies 82 meV lower than the first, and the third 439 meV lower. The closest fit to one threefold level has a split-off energy of 388 meV. That doesn't count as a value, since without the coupling another level lies only 243 meV beyond them, and may be among those pairs.", "Without the coupling, the conduction edge isn't a threefold level that lies clear of the other bands, so it gets no split-off energy."]}, "run_times": {"this_property": ["r²SCAN single point, 2 runs (12 atoms): 13 s (24 k-points) and 17 s (90 k-points) on 4 vCPUs (AMD EPYC).", "r²SCAN single point with band energies, 4 runs (12 atoms, 24 k-points): from 8 s (bands at 5 k-points) to 23 s (bands at 35 k-points) on 4 vCPUs (AMD EPYC), summing to 60 s.", "r²SCAN+SOC single point with band energies (12 atoms, 24 k-points, with a search for the band edges over many further k-points): 3.5 min on 16 vCPUs (AMD EPYC).", "Together these used 61 vCPU-minutes."]}}